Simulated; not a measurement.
{"formula": "Ba3InGe", "space_group": "Fmmm", "property": "electric field gradients and quadrupole couplings", "method": {"name": "r²SCAN", "program": "dft", "known_error": "In our tests on 74 crystals, none a known magnet or with a U, 83 quadrupole couplings lay typically 10% from the measured ones, but small ones can be far off, and in four salts with nearly degenerate d orbitals Fe's Mössbauer splittings were mostly 1.6 to 3 times too large."}, "notes": ["The gradients are for atoms at rest. Vzz is the tensor's principal value of largest size. A coupling is the size of eQVzz/h, for the isotope's tabulated quadrupole moment Q (Stone, IAEA, INDC(NDS)-0833, 2021). A site's number counts its element's sites in the structure's order.", "Spin–orbit coupling is left out, which can move the gradients at and beside In. In our tests it moved some heavy elements' by next to nothing, and Bi's in Bi₂Se₃ by over half.", "The gradients are those of the magnetic state, whose order, uneven filling of the orbitals or slight distortion can give a site a gradient or an asymmetry that the structure's symmetry forbids. Where it makes a site's atoms differ, the largest is given. An NQR line leaves out the hyperfine field of that order, which would split it."], "caution": "Some of these results are doubtful; see the notes after them.", "structure": {"cell": {"a": 7.833, "b": 10.863, "c": 18.483}, "sites": [["Ba", "8i", 0, 0, 0.2003], ["Ba", "16m", 0, 0.1967, 0.3968], ["In", "8g", 0.1791, 0, 0], ["Ge", "8f", 0.25, 0.25, 0.25]], "relaxed_in": "r²SCAN", "starting_structure": "a calculated one from the Alexandria database"}, "values": {"sites": {"Ba1": {"Vzz_1e21_V_per_m2": 10.4, "asymmetry": 0.42, "isotope": "137Ba", "quadrupole_coupling_size_MHz": 59.3, "highest_NQR_line_MHz": 30.5}, "Ba2": {"Vzz_1e21_V_per_m2": 7.93, "asymmetry": 0.32, "isotope": "137Ba", "quadrupole_coupling_size_MHz": 45.3, "highest_NQR_line_MHz": 23.0}, "In": {"Vzz_1e21_V_per_m2": -9.11, "asymmetry": 0.24, "Vzz_axis": "along a (towards a neighbouring In)", "isotope": "115In", "quadrupole_coupling_size_MHz": 170, "highest_NQR_line_MHz": 28.2}, "Ge": {"Vzz_1e21_V_per_m2": 12.0, "asymmetry": 0.09, "isotope": "73Ge", "quadrupole_coupling_size_MHz": 56.8, "highest_NQR_line_MHz": 9.46}}}, "ground_state": {"method": "r²SCAN", "program": "dft", "energy_above_hull_meV_per_atom": 64, "magnetic_order": "ferromagnetic", "kind_of_order_is_decided_in_this_method": false}, "notes_on_the_results": {"notes": ["By Löwdin's projections, In's p orbital along the axis of Vzz holds 0.80 electrons, and the two across it 0.74 each on average. These counts move charge from anions to cations, so they compare only between sites with like neighbours, and to about 0.03 electron. In our tests an imbalance of under 0.2 electron followed the gradient poorly.", "At Ba1, Ba2 and Ge, a coarser mesh of k-points may change the gradient by up to a quarter, or by 0.04 × 10²¹ V/m² where it is small.", "The remaining notes are on the crystal's structure and ground state.", "The magnetic order is undecided, since no order with opposed spins was tried. DFT often gives a metal weak moments that the real one lacks, so this one's may not be real."]}, "run_times": {"this_property": ["r²SCAN single point with electric field gradients, 2 runs (10 atoms, spin-polarised): 52 s (504 k-points) and 1.9 min (1,152 k-points) on 16 vCPUs (AMD EPYC).", "r²SCAN single point (10 atoms, 240 k-points, spin-polarised): 49 s on 16 vCPUs (AMD EPYC).", "Together these used 58 vCPU-minutes."]}}